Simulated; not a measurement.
{"formula": "Ti2PdPtSn2", "space_group": "Pm", "property": "orbital make-up of the electronic states", "method": {"name": "r²SCAN, with Löwdin's projections of the states", "program": "our DFT code", "known_error": "In our tests on 61 crystals, our DFT code and VASP agreed within 0.05 eV on a centre and 1 point on a share nine times in ten, but another choice of orbitals often changes a share by 10 to 60% of itself, and typically moves a centre by 0.1 eV, or by 0.3 for an early metal's d and 0.7 for a metal's p."}, "notes": ["Our DFT code projects the states on free atoms' orbitals, made orthogonal by Löwdin's method, and our own script averages over energy, so counts and shares are approximate.", "A shell's centre is the mean energy of the middle 80% of its filled states, over all its element's atoms, and its marks are the means around their 10% and 90% points. Its count includes its share of the bonds, so a formally empty shell has one too.", "Energies are from the valence-band top, and states are counted down to −12 eV, or −17 for Ti 3d, Sn 5s and Sn 5p. A shell may have gaps between its marks, so its centre is a mean and needn't be a level. Weight in a distant band can pull a mark far out, and the centre too.", "The shares of the highest filled and the lowest empty state are means over any states that are degenerate with them. Those within 0.3 eV can differ, since a flatter band nearby can outweigh that state.", "The rest of the states lies in shells that aren't named, such as most elements' outer s, or in no orbital, as between the atoms. Most metals' empty p shells aren't projected on, so their neighbours' counts and shares take in part of that weight.", "These states are calculated without spin–orbit coupling, which would split Pt 5d and Sn 5p.", "The remaining notes are on the crystal's structure and ground state.", "In an intermetallic compound, boride, carbide or silicide of a transition metal, the gap in r²SCAN can be too wide as well as too narrow."], "values": {"filled_shells": {"Ti 3d": {"electrons_per_atom": 2.8, "centre_eV": -1.63, "lower_mark_eV": -4.8, "upper_mark_eV": -0.3}, "Pd 4d": {"electrons_per_atom": 9.2, "centre_eV": -3.94, "lower_mark_eV": -4.9, "upper_mark_eV": -2.9}, "Pt 5d": {"electrons_per_atom": 8.9, "centre_eV": -4.07, "lower_mark_eV": -5.2, "upper_mark_eV": -2.8}, "Sn 5s": {"electrons_per_atom": 1.4, "centre_eV": -7.63, "lower_mark_eV": -9.1, "upper_mark_eV": -2.7}, "Sn 5p": {"electrons_per_atom": 3.1, "centre_eV": -2.71, "lower_mark_eV": -5.3, "upper_mark_eV": -0.6}}, "shares_within_0.3_eV_of_the_valence_band_top_percent": {"Ti 3d": 80, "Sn 5p": 12, "Pt 5d": 1, "Pd 4d": 1, "the rest": 5}, "shares_within_0.3_eV_of_the_conduction_band_bottom_percent": {"Ti 3d": 70, "Sn 5p": 13, "Pd 4d": 8, "Pt 5d": 6, "the rest": 2}, "shares_of_the_highest_filled_state_percent": {"Ti 3d": 90, "Sn 5p": 3, "the rest": 6}, "shares_of_the_lowest_empty_state_percent": {"Ti 3d": 60, "Sn 5p": 18, "Pd 4d": 11, "Pt 5d": 8, "the rest": 2}}, "structure": {"cell": {"a": 7.569, "b": 4.37, "c": 14.491, "beta": 100.01}, "sites": [["Ti", "1a", 0, 0, 0], ["Ti", "1a", 0.2484, 0, 0.75], ["Ti", "1a", 0.4976, 0, 0.4989], ["Ti", "1a", 0.7495, 0, 0.2496], ["Ti", "1b", 0.0032, 0.5, 0.5011], ["Ti", "1b", 0.2516, 0.5, 0.2509], ["Ti", "1b", 0.501, 0.5, 1.0001], ["Ti", "1b", 0.7529, 0.5, 0.7509], ["Pd", "1a", 0.0631, 0, 0.1878], ["Pd", "1a", 0.5629, 0, 0.6876], ["Pd", "1a", 0.8129, 0, 0.4376], ["Pd", "1b", 0.5629, 0.5, 0.1877], ["Pt", "1a", 0.3131, 0, 0.9378], ["Pt", "1b", 0.063, 0.5, 0.6878], ["Pt", "1b", 0.3127, 0.5, 0.4375], ["Pt", "1b", 0.8132, 0.5, 0.9379], ["Sn", "1a", 0.1218, 0, 0.374], ["Sn", "1a", 0.3757, 0, 0.1266], ["Sn", "1a", 0.6248, 0, 0.8738], ["Sn", "1a", 0.8719, 0, 0.6238], ["Sn", "1b", 0.1261, 0.5, 0.8756], ["Sn", "1b", 0.3791, 0.5, 0.6262], ["Sn", "1b", 0.6285, 0.5, 0.3749], ["Sn", "1b", 0.8763, 0.5, 0.1268]], "relaxed_in": "r²SCAN", "starting_structure": "a calculated one from the Open Quantum Materials Database"}, "ground_state": {"method": "r²SCAN", "program": "our DFT code", "energy_above_hull_meV_per_atom": 1, "magnetic_order": "none"}, "run_times": {"this_property": ["Our DFT code, r²SCAN single point with density of states (24 atoms, 84 k-points, 416-point k-mesh for the density of states): 3.5 min on 16 vCPUs (AMD EPYC)."]}}